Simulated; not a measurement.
{"what": "Modifying a surface, as before an etch: added O, on bare Ag(111)", "coverage": "18 O atoms in the cell, which is 20.8 per nm², or 3/2 for each (1×1) cell of the unreconstructed face", "series": "The coverage changes, through 1, 3, 4, 6, 9, 12, 18 and 24 in the cell.", "method": "Plane-wave PAW DFT in our DFT code, with a smooth cutoff centred on 570 eV, a shifted 4×4 mesh, a dipole correction, and Gaussian smearing of 0.2 eV, extrapolated to zero. Slabs and gases were relaxed in r²SCAN+rVV10. RPBE and rev-vdW-DF2 are single points on the r²SCAN+rVV10 structures and lattice, and of those only rev-vdW-DF2 has dispersion. The cell keeps the untreated lattice, so a modified layer can be strained. Energies have no zero-point, thermal or spin–orbit terms, and none is a barrier. Each slab's energy had a search for lower electronic states, spin-polarised ones included. Each gas is the lowest of a few shapes, in each functional's own lowest spin, which needn't be the measured ground state.", "starting_surface": "Ag₆₀, over 86.3 Å². The slab was cut from the bulk crystal, with 5 atomic layers. The lowest 2 are held at the bulk's places.", "search": "Basin hopping with short anneals, on the learned potentials PET-MAD-XS and PET-MAD-S (1.6), which have no spin, tried 19,150 structures, with the added atoms on the surface, in its bonds and beneath it. From the lowest, 400 more were tried on another learned potential. In at least one round the lowest there didn't count, as part of its layer had come off or stood too high. The lowest structures on like materials and at a neighbouring coverage (after a further search) were also tried here, first on a learned potential. The surface's own atoms could move, but none was added or lost. A structure didn't count if a molecule had come off, if two like added atoms had bonded, if one lay among the held atoms, or if it stood over 6 Å above the starting top. DFT calculated 24 of them and relaxed 11, with PET-MAD-S choosing the optimiser's steps. DFT ranked them without spin, apart from the few that had a search for lower states. The lowest in this cell needn't be the real surface's form, nor one that it can reach.", "known_errors": "This kind's check against measurements passed for structures, and missed for energies and levels. In r²SCAN+rVV10, 25 bond lengths of adatoms on metals, Si and Ge were off by a mean 1.3% (0.03 Å), and the commonest site was right in all 30 layers, though for I on Ni(100) the lowest structure was a rebuilt one, and not the measured overlayer. It overbound H, O, Cl and I on metals by a mean 12% of the bond to the free atom (0.41 eV in 14 cases, against a mark of 8%), and by 28% in the four with a halogen. On those 14, rev-vdW-DF2 erred by 12% and RPBE by 5%. They take the lowest calculated coverage, which can be below the measured one. In r²SCAN+rVV10, eight changes of a work function, ionisation energy or electron affinity were off by a mean 38% (0.51 eV, against a mark of 25%), and 11 of 12 measured signs were right. The largest error was 87% (2.6 eV), for O on diamond, where the search found a rebuilt layer that the real surface needn't have. Against nine measured enthalpies of reactions among main-group gases, the bare electronic energies were off by a mean 2% (0.16 eV) in r²SCAN+rVV10, 8% in RPBE, 5% in rev-vdW-DF2 and 2% in HSE06. Against four of tungsten's fluorides, which also lack spin–orbit coupling, r²SCAN+rVV10 overbound by a mean 7% (0.9 eV). Removal energies haven't been checked against measurements, and aren't etch rates. They can jump by several eV between coverages, with how well the hole heals. Of about 1,600 whose remaining atoms another calculation also reached, a fifth were over 10% lower with the rest in its lowest known form. RPBE's removal energies can be far below the others'. In one test each on Si, TiN and HfO₂, relaxing the slabs in RPBE at its own volume raised them by 1, 5 and 19% (up to 0.65 eV), which closed under a fifth of that difference. A second search, twice as hard and from another seed, ended over 0.05 eV a cell above or below the first in 3 of 78 plain overlayers, and in 33 of 76 rebuilt layers. Those 33 differed by a median 3% of the mean reaction energy (0.04 eV), and four by over 10%. On the same structures and one k-point, VASP differed from our DFT code by a mean 0.7% in both 173 reaction energies (0.01 eV) and 100 removal energies (0.03 eV). Lower structures can still have been missed. A rebuilt layer's shift of levels depends on the structure that its search ended in, which all the methods share. In 76 such layers a second search moved it by a mean 22% (0.24 eV) in r²SCAN+rVV10, and by up to 2 eV, with a change of sign. It moved 78 plain overlayers' shifts by a mean 4%, and seven of those by 0.05 to 0.5 eV. ", "doubts": ["Some of these results are doubtful; see the notes after them."], "lowest_structure_in_r²SCAN+rVV10": "Back bonds broken in the cell: 55. Added atoms that lie beneath a neighbour: 10. Atoms other than H, N, O, S and halogens that lie over 1.2 Å from the starting places that they best match: 17 Ag (up to 3.0 Å; 12 lifted by over 1.5 Å, and at most 2.6). With so many moved, another matching of the atoms could give far fewer broken and new bonds. New bonds among the surface's own atoms: 13 Ag–Ag.", "reaction_energies_eV (negative is downhill)": [{"reaction": "1/2 O₂(g) → O(surface)", "mean_from_the_starting_surface": {"r²SCAN+rVV10": -0.49, "RPBE": 0.04, "rev-vdW-DF2": -0.38}, "methods_on_its_sign": "they disagree, though the two with dispersion agree", "mean_from_12_to_18_in_the_cell": {"r²SCAN+rVV10": -0.37, "RPBE": 0.11, "rev-vdW-DF2": -0.31}}, {"reaction": "O(g) → O(surface)", "mean_from_the_starting_surface": {"r²SCAN+rVV10": -3.32, "RPBE": -2.86, "rev-vdW-DF2": -3.46}, "methods_on_its_sign": "they agree"}, {"reaction": "H₂O(g) → O(surface) + H₂(g)", "mean_from_the_starting_surface": {"r²SCAN+rVV10": 2.0, "RPBE": 2.4, "rev-vdW-DF2": 2.05}, "methods_on_its_sign": "they agree"}], "taking_off_an_atom": {"about": "The energy to take one atom of the surface into the gas, alone or with ligands from within 5 Å. PET-MAD-S ranked up to 12 unlike atoms that have enough within that reach, mostly with only their own and the nearest others, and DFT relaxed what the easiest of those left behind. That had no further search, so each value is an upper bound on its reaction's energy in this cell. A lone atom was taken from a modified site. Bonds and moves are net changes, since a like atom can drop into the hole. Only these products were tried.", "from_this_surface": [{"leaves_as": "Ag(g)", "its_unpaired_electrons_in_r²SCAN+rVV10": 1, "energy_eV": {"r²SCAN+rVV10": 3.41, "RPBE": 1.72, "rev-vdW-DF2": 2.85}, "methods_on_the_sign": "they agree", "bonds_cut": {"Ag–Ag": 8, "Ag–O": 2}, "net_bonds_gained_by_the_rest": {"Ag–Ag": -1, "Ag–O": -1}, "atoms_tried": 12, "largest_move_of_the_rest_Å": 0.77}, {"leaves_as": "AgO(g)", "its_unpaired_electrons_in_r²SCAN+rVV10": 1, "energy_eV": {"r²SCAN+rVV10": 3.96, "RPBE": 2.51, "rev-vdW-DF2": 3.65}, "methods_on_the_sign": "they agree", "bonds_cut": {"Ag–Ag": 7, "Ag–O": 5}, "net_bonds_gained_by_the_rest": {"Ag–Ag": -1}, "its_ligands": "It had 1 of its 1 ligand already.", "atoms_tried": 12, "largest_move_of_the_rest_Å": 1.39}], "from_the_starting_surface": [{"leaves_as": "Ag(g)", "its_unpaired_electrons_in_r²SCAN+rVV10": 1, "energy_eV": {"r²SCAN+rVV10": 3.88, "RPBE": 2.57, "rev-vdW-DF2": 3.41}, "methods_on_the_sign": "they agree", "bonds_cut": {"Ag–Ag": 9}, "atoms_tried": 1, "largest_move_of_the_rest_Å": 0.06}]}, "the_modified_layer": {"about": "All in r²SCAN+rVV10, as means over each group. For the surface's own atoms, two numbers are the values before and after the modification. Bonds are judged by distance. A back bond joins two of the starting surface's atoms, other than H and terminal groups, and counts as broken once it's 25% longer or another atom has gone into it. ICOHP (more negative for a stronger covalent bond, and not a bond energy) and the bond order ICOBI come from our DFT code's own, still provisional projection, and compare only between bonds of the same elements. Bader's charges are left out where their basins are in doubt. Löwdin's depend on the projection, and show only trends.", "added_atoms": [{"atoms": "7 O, bonded to 4 Ag", "height_over_those_Å": 0.52, "Bader_charge_e": -0.94, "Löwdin_charge_e": -0.91, "O–Ag": {"length_Å": 2.163, "range_Å": [2.03, 2.48], "ICOHP_eV": -1.88, "ICOBI": 0.29}}, {"atoms": "6 O, bonded to 5 Ag, with at least one of those over 0.6 Å above it", "height_over_those_Å": 0.04, "Bader_charge_e": -1.0, "Löwdin_charge_e": -1.0, "O–Ag": {"length_Å": 2.276, "range_Å": [2.07, 2.54], "ICOHP_eV": -1.29, "ICOBI": 0.2}}, {"atoms": "4 O, bonded to 4 Ag, with at least one of those over 0.6 Å above it", "height_over_those_Å": -0.34, "Bader_charge_e": -0.99, "Löwdin_charge_e": -0.96, "O–Ag": {"length_Å": 2.186, "range_Å": [2.11, 2.49], "ICOHP_eV": -1.73, "ICOBI": 0.27}}, {"atoms": "1 O, bonded to 3 Ag", "height_over_those_Å": 0.67, "Bader_charge_e": -0.95, "Löwdin_charge_e": -0.93, "O–Ag": {"length_Å": 2.108, "range_Å": [2.07, 2.15], "ICOHP_eV": -2.23, "ICOBI": 0.36}}], "lowest_and_highest_added_atom_over_the_starting_top_Å": [-5.26, 2.43], "mean_distance_to_the_nearest_like_added_atom_Å": {"O": 3.07}, "the_surface's_atoms": [{"atoms": "5 Ag, bonded to 1 O of the added atoms", "rise_Å": 0.0, "Bader_charge_e": [0.01, 0.21], "change_of_Löwdin_charge_e": 0.17, "back_bonds_an_atom": {"before": 12.0, "kept": 10.6, "broken": 1.4, "new": {"Ag": 0.2}}, "kept_back_bonds": {"to": "Ag", "length_Å": [2.88, 2.91], "ICOHP_eV": [-0.6, -0.54], "ICOBI": [0.083, 0.08]}}, {"atoms": "11 Ag, bonded to 2 O of the added atoms", "rise_Å": 0.18, "Bader_charge_e": [0.01, 0.44], "change_of_Löwdin_charge_e": 0.39, "back_bonds_an_atom": {"before": 11.2, "kept": 8.8, "broken": 2.4, "new": {"Ag": 0.9}}, "kept_back_bonds": {"to": "Ag", "length_Å": [2.88, 3.074], "ICOHP_eV": [-0.6, -0.35], "ICOBI": [0.087, 0.05]}}, {"atoms": "7 lifted Ag, bonded to 2 O of the added atoms", "rise_Å": 2.3, "Bader_charge_e": [0.0, 0.51], "change_of_Löwdin_charge_e": 0.46, "back_bonds_an_atom": {"before": 10.7, "kept": 6.7, "broken": 4.0, "new": {"Ag": 1.0}}, "kept_back_bonds": {"to": "Ag", "length_Å": [2.881, 3.076], "ICOHP_eV": [-0.6, -0.3], "ICOBI": [0.088, 0.044]}}, {"atoms": "5 Ag, bonded to 3 O of the added atoms", "rise_Å": 0.64, "Bader_charge_e": [0.01, 0.54], "change_of_Löwdin_charge_e": 0.47, "back_bonds_an_atom": {"before": 11.4, "kept": 7.8, "broken": 3.6, "new": {"Ag": 0.4}}, "kept_back_bonds": {"to": "Ag", "length_Å": [2.881, 3.078], "ICOHP_eV": [-0.6, -0.33], "ICOBI": [0.085, 0.045]}}, {"atoms": "3 lifted Ag, bonded to 3 O of the added atoms", "rise_Å": 2.0, "Bader_charge_e": [-0.02, 0.62], "change_of_Löwdin_charge_e": 0.58, "back_bonds_an_atom": {"before": 9.0, "kept": 5.3, "broken": 3.7, "new": {"Ag": 1.0}}, "kept_back_bonds": {"to": "Ag", "length_Å": [2.882, 3.165], "ICOHP_eV": [-0.63, -0.2], "ICOBI": [0.102, 0.031]}}, {"atoms": "1 Ag, bonded to 4 O of the added atoms", "rise_Å": -0.04, "Bader_charge_e": [0.02, 0.6], "change_of_Löwdin_charge_e": 0.53, "back_bonds_an_atom": {"before": 12.0, "kept": 7.0, "broken": 5.0, "new": {"Ag": 2.0}}, "kept_back_bonds": {"to": "Ag", "length_Å": [2.879, 3.149], "ICOHP_eV": [-0.6, -0.25], "ICOBI": [0.083, 0.034]}}, {"atoms": "2 lifted Ag, bonded to 4 O of the added atoms", "rise_Å": 2.2, "Bader_charge_e": [-0.02, 1.01], "change_of_Löwdin_charge_e": 0.99, "back_bonds_an_atom": {"before": 9.0, "kept": 6.0, "broken": 3.0, "new": {"Ag": 0.5}}, "kept_back_bonds": {"to": "Ag", "length_Å": [2.881, 3.187], "ICOHP_eV": [-0.62, -0.09], "ICOBI": [0.099, 0.014]}}], "broken_back_bonds_in_the_cell": 55}, "levels_eV": {"work_function_before_and_after": {"r²SCAN+rVV10": [4.5, 5.13], "RPBE": [4.26, 4.8], "rev-vdW-DF2": [4.74, 5.29]}, "its_change": {"r²SCAN+rVV10": 0.62, "RPBE": 0.54, "rev-vdW-DF2": 0.55}}, "other_structures": {"others_that_r²SCAN+rVV10_relaxed_to_within_0.01_to_0.2_eV_a_cell": 2, "some_with_other_sites_or_bonds (which needn't be the next lowest)": [{"r²SCAN+rVV10_energy_above_this_one_eV_a_cell": 0.15, "added_atoms": "7 O bonded to 5 Ag, with at least one of those over 0.6 Å above it; 6 O bonded to 4 Ag; 2 O bonded to 3 Ag; 2 O bonded to 4 Ag, with at least one of those over 0.6 Å above it; 1 O bonded to 6 Ag, with at least one of those over 0.6 Å above it. Broken bonds of the surface's own: 42. New ones: 9."}, {"r²SCAN+rVV10_energy_above_this_one_eV_a_cell": 0.41, "added_atoms": "8 O bonded to 4 Ag, with at least one of those over 0.6 Å above it; 4 O bonded to 5 Ag, with at least one of those over 0.6 Å above it; 3 O bonded to 3 Ag; 2 O bonded to 6 Ag, with at least one of those over 0.6 Å above it; 1 O bonded to 4 Ag. Broken bonds of the surface's own: 64. New ones: 9."}, {"r²SCAN+rVV10_energy_above_this_one_eV_a_cell": 0.74, "added_atoms": "11 O bonded to 5 Ag, with at least one of those over 0.6 Å above it; 5 O bonded to 4 Ag, with at least one of those over 0.6 Å above it; 1 O bonded to 3 Ag; 1 O bonded to 5 Ag. Broken bonds of the surface's own: 91. New ones: 37."}]}, "structure": {"about": "Relaxed in r²SCAN+rVV10, in Cartesian Å, and without its 12 deepest atoms.", "cell": [[9.985, 0.0, 0.0], [-4.993, 8.648, 0.0], [0.0, 0.0, 29.0]], "added": ["O 2.48 2.34 13.83", "O 3.32 7.93 13.57", "O 4.29 0.04 13.56", "O 6.51 1.61 13.49", "O -0.75 3.42 13.48", "O -3.45 6.85 13.48", "O 0.80 6.20 13.28", "O 4.99 4.08 13.21", "O 0.06 1.23 10.97", "O 6.02 6.14 9.40", "O -1.16 8.22 9.34", "O -0.63 4.04 9.29", "O 6.70 1.92 9.27", "O 1.75 6.31 9.14", "O 3.74 3.82 9.11", "O 0.87 1.39 8.05", "O 0.52 6.60 6.18", "O -2.11 8.01 6.14"], "others": ["Ag 1.77 0.29 13.69", "Ag 4.50 2.11 13.62", "Ag 1.58 4.26 13.60", "Ag 9.04 1.32 13.57", "Ag 1.31 8.19 13.56", "Ag 4.13 6.00 13.43", "Ag 7.17 3.96 13.30", "Ag -1.38 6.32 13.27", "Ag 1.97 2.25 11.65", "Ag 6.22 6.50 11.47", "Ag -0.91 8.59 11.43", "Ag -0.61 3.63 11.40", "Ag 6.68 1.79 11.37", "Ag 3.72 8.13 11.30", "Ag 1.47 6.14 11.24", "Ag 4.25 3.98 11.19", "Ag -1.26 6.06 10.29", "Ag 1.65 0.18 9.91", "Ag 1.56 3.65 9.31", "Ag 6.52 4.05 9.30", "Ag 1.63 8.41 9.25", "Ag 3.89 6.30 9.22", "Ag 3.97 1.71 9.19", "Ag 8.88 1.58 9.00", "Ag -2.75 6.95 7.81", "Ag -0.11 5.44 7.77", "Ag 4.99 0.09 6.87", "Ag 5.05 2.93 6.77", "Ag 2.59 7.21 6.74", "Ag 2.53 4.36 6.73", "Ag 4.95 8.53 6.73", "Ag 7.45 1.43 6.67", "Ag 2.59 1.60 6.66", "Ag -2.46 4.34 6.66", "Ag 5.03 5.72 6.65", "Ag -0.03 2.91 6.62", "Ag -0.83 1.44 4.35", "Ag -0.83 4.32 4.35", "Ag 6.66 5.77 4.35", "Ag 1.66 0.00 4.35", "Ag 1.66 2.88 4.35", "Ag -0.83 7.21 4.35", "Ag 4.16 1.44 4.35", "Ag 4.16 4.32 4.35", "Ag 1.66 5.77 4.35", "Ag 6.66 0.00 4.35", "Ag 6.66 2.88 4.35", "Ag 4.16 7.21 4.35"]}, "notes_on_the_results": {"doubts": ["An added atom is bonded to a held one, so the slab is thin for this layer."]}, "run_times": ["r²SCAN+rVV10 relaxation of the starting surface in our DFT code, with other functionals' single points (60 atoms): 1,035 s on 16 vCPUs (AMD EPYC).", "r²SCAN+rVV10 relaxations of a gas in our DFT code, with other functionals' single points, 6 runs (1 to 3 atoms): 29 to 800 s each on 8 vCPUs (AMD EPYC, Intel Xeon).", "relaxations with the treatment undone, on the learned potential PET-MAD-S (1.6): 19 s on 32 vCPUs (AMD EPYC).", "r²SCAN+rVV10 relaxations of the surfaces that products leave behind, in our DFT code, with other functionals' single points, 2 runs (59 to 76 atoms): 558 to 3,421 s each on 32 vCPUs (AMD EPYC, Intel Xeon 6975P-C).", "basin hopping on the learned potentials PET-MAD-XS and PET-MAD-S (1.6), 4 runs (78 atoms): 1,995 to 2,394 s each on 16 vCPUs (Intel Xeon).", "random changes to structures, with no calculation, 2 runs: 5 to 7 s each on 4 vCPUs (AMD EPYC).", "relaxations with a learned potential, and not DFT, 4 runs (78 atoms): 2 to 45 s each on one shared H100.", "r²SCAN+rVV10 relaxations of a coverage's candidates in our DFT code, with other functionals' single points, 2 runs (78 atoms): 3,189 to 4,061 s each on 32 vCPUs (Intel Xeon, Intel Xeon 6975P-C)."]}